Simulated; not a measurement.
{"formula": "LaCe3N4", "space_group": "Cmmm", "property": "band gap", "method": {"name": "HSE06, without phonons or spin–orbit coupling", "program": "dft", "known_error": "In our tests HSE06 left no gap in two magnets that are measured to have one of about 1 eV or more."}, "notes": ["The calculation keeps the crystal's symmetry, so it could miss a gap that needs orbitals or charges to order, or atoms to pair.", "The remaining notes are on the crystal's structure and ground state.", "r²SCAN leaves the 4f electron of trivalent Ce at the Fermi level, which can make an insulator a metal. A partly filled 4f shell has several states in r²SCAN, and a calculation can end in one that is up to 0.1 eV per atom above the lowest.", "r²SCAN can give a metal moments that are too large, or that the real one lacks, and can choose the wrong order."], "caution": "The crystal's structure or ground state is in some doubt; see the notes after the results.", "structure": {"cell": {"a": 7.256, "b": 10.265, "c": 3.618}, "sites": [["La", "2a", 0, 0, 0], ["Ce", "2b", 0.5, 0, 0], ["Ce", "4f", 0.25, 0.25, 0.5], ["N", "4h", 0.2652, 0, 0.5], ["N", "4i", 0, 0.2568, 0]], "relaxed_in": "r²SCAN", "starting_structure": "a calculated one from the Alexandria database"}, "values": {"band_gap_eV": 0.0, "sizes_of_the_largest_moments_within_atomic_spheres_μB": {"Ce": 0.87}}, "ground_state": {"method": "r²SCAN", "program": "dft", "energy_above_hull_meV_per_atom": 4, "band_gap_eV": 0.0, "magnetic_order": "ferromagnetic", "kind_of_order_is_decided_in_this_method": false}, "notes_on_the_results": {"notes": ["Neither spin has a gap at the Fermi level in HSE06.", "The remaining notes are on the crystal's structure and ground state.", "The magnetic order is undecided, since the lowest states are too close to rank with confidence."]}, "run_times": {"this_property": ["HSE06 single point with band energies, 2 runs (8 atoms, 128 k-points, bands at 6 k-points, spin-polarised): 8.8 to 14 min each on 16 vCPUs (Intel Xeon).", "PBEsol+U single point, 2 runs (8 atoms, 16 k-points, spin-polarised): 30 to 44 s each on 4 vCPUs (Intel Xeon).", "PBEsol+U search for the lowest filling of the orbitals (8 atoms, 16 k-points, spin-polarised, light settings): 52 s on 4 vCPUs (Intel Xeon).", "Together these used 6.2 vCPU-hours."]}}